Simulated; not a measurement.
{"series": "ZnO with n Ca on cation sites, in a cell of 48 formula units, as a film at +2% strain", "what_changes": "the number n", "about": "These values are gathered from the members' own records, and the series may have further members that aren't given here. A pair of members is compared in the methods that have both. The methods disagree on it if two put it in opposite orders, each by more than any stated margin, and it's otherwise too close to tell if one is within that margin. Signs are counted likewise. A percentage is null where the mean size is within the margin. Agreement between methods doesn't show that they're right.", "quantities": [{"quantity": "the wurtzite phase's gap, in eV", "methods_and_checks": ["DFT, from structures that the learned potential PET-MAD proposed. Each semilocal functional has its own relaxations, and any other method is a single point on those of r²SCAN+rVV10. A film is a bulk cell, strained from its own composition's stress-free wurtzite phase. The gap counts a defect's level. The nearest checks against measurements follow. The HSE06 gap, against AlScN, AlBN, AlYN and ZnMgO films: 12% off on 13 values (mark 10%); the changes are 39% off; 7 of 8 go the right way. This missed our marks."], "members": [{"member": "n = 0 (Zn48O48)", "r²SCAN+rVV10": 1.23, "r²SCAN": 1.27, "PBEsol": 0.74, "LDA": 0.83, "HSE06": 2.57, "G₀W₀@r²SCAN": 3.08}, {"member": "n = 4 (Zn44Ca4O48)", "r²SCAN+rVV10": 1.47, "r²SCAN": 1.51, "PBEsol": 1.0, "LDA": 1.09, "HSE06": 2.79}, {"member": "n = 12 (Zn36Ca12O48)", "r²SCAN+rVV10": 1.86, "r²SCAN": 1.89, "PBEsol": 1.39, "LDA": 1.49, "HSE06": 3.1}], "agreement": {"margin": 0.03, "all methods": {"on_each_member's_sign": {"agree": 3, "disagree": 0}, "on_each_pair's_order": {"agree": 3, "disagree": 0}}, "r²SCAN against r²SCAN+rVV10": {"on_each_member's_sign": {"agree": 3, "disagree": 0}, "on_each_pair's_order": {"agree": 3, "disagree": 0}, "mean_difference": 0.0367, "mean_absolute_difference_as_percent_of_the_mean_size": 2.4, "mean_absolute_difference_in_changes_between_members_as_percent_of_their_mean_size": 1.6}, "PBEsol against r²SCAN+rVV10": {"on_each_member's_sign": {"agree": 3, "disagree": 0}, "on_each_pair's_order": {"agree": 3, "disagree": 0}, "mean_difference": -0.477, "mean_absolute_difference_as_percent_of_the_mean_size": 31.4, "mean_absolute_difference_in_changes_between_members_as_percent_of_their_mean_size": 3.2}, "LDA against r²SCAN+rVV10": {"on_each_member's_sign": {"agree": 3, "disagree": 0}, "on_each_pair's_order": {"agree": 3, "disagree": 0}, "mean_difference": -0.383, "mean_absolute_difference_as_percent_of_the_mean_size": 25.2, "mean_absolute_difference_in_changes_between_members_as_percent_of_their_mean_size": 4.8}, "HSE06 against r²SCAN+rVV10": {"on_each_member's_sign": {"agree": 3, "disagree": 0}, "on_each_pair's_order": {"agree": 3, "disagree": 0}, "mean_difference": 1.3, "mean_absolute_difference_as_percent_of_the_mean_size": 85.5, "mean_absolute_difference_in_changes_between_members_as_percent_of_their_mean_size": 15.9}}}, {"quantity": "the barrier to uniform reversal by the layered hexagonal structure, in meV per formula unit", "methods_and_checks": ["DFT, from structures that the learned potential PET-MAD proposed. Each semilocal functional has its own relaxations, and any other method is a single point on those of r²SCAN+rVV10. A film is a bulk cell, strained from its own composition's stress-free wurtzite phase. A barrier is its top over the starting state, so it leaves out the larger climb from any lower structure on the way. Barriers have no measured values. The nearest checks against measurements follow, for r²SCAN+rVV10. The steepest slope of a uniform reversal's energy against its polarisation, in stress-free cells, against alloy films' coercive fields: 4.0 times as large on 9 values (mark 50%). This missed our marks. In clamped AlScN it's 6 times. Films switch by nuclei and moving walls. That slope's relative changes, against those of coercive fields: the changes are 39% off; 12 of 14 go the right way. This met our marks."], "members": [{"member": "n = 0 (Zn48O48)", "r²SCAN+rVV10": 150.6, "r²SCAN": 154.7, "PBEsol": 155.8, "LDA": 166.5, "HSE06": 190.6, "RPA@r²SCAN": 172.6}, {"member": "n = 4 (Zn44Ca4O48)", "r²SCAN+rVV10": 129.0, "r²SCAN": 133.3, "PBEsol": 135.1, "LDA": 142.4, "HSE06": 165.4}, {"member": "n = 12 (Zn36Ca12O48)", "r²SCAN+rVV10": 90.6, "r²SCAN": 98.2, "PBEsol": 99.4, "LDA": 100.9, "HSE06": 121.0}], "agreement": {"margin": 2.0, "all methods": {"on_each_member's_sign": {"agree": 3, "disagree": 0}, "on_each_pair's_order": {"agree": 3, "disagree": 0}}, "r²SCAN against r²SCAN+rVV10": {"on_each_member's_sign": {"agree": 3, "disagree": 0}, "on_each_pair's_order": {"agree": 3, "disagree": 0}, "mean_difference": 5.33, "mean_absolute_difference_as_percent_of_the_mean_size": 4.3, "mean_absolute_difference_in_changes_between_members_as_percent_of_their_mean_size": 5.8}, "PBEsol against r²SCAN+rVV10": {"on_each_member's_sign": {"agree": 3, "disagree": 0}, "on_each_pair's_order": {"agree": 3, "disagree": 0}, "mean_difference": 6.7, "mean_absolute_difference_as_percent_of_the_mean_size": 5.4, "mean_absolute_difference_in_changes_between_members_as_percent_of_their_mean_size": 6.0}, "LDA against r²SCAN+rVV10": {"on_each_member's_sign": {"agree": 3, "disagree": 0}, "on_each_pair's_order": {"agree": 3, "disagree": 0}, "mean_difference": 13.2, "mean_absolute_difference_as_percent_of_the_mean_size": 10.7, "mean_absolute_difference_in_changes_between_members_as_percent_of_their_mean_size": 9.3}, "HSE06 against r²SCAN+rVV10": {"on_each_member's_sign": {"agree": 3, "disagree": 0}, "on_each_pair's_order": {"agree": 3, "disagree": 0}, "mean_difference": 35.6, "mean_absolute_difference_as_percent_of_the_mean_size": 28.8, "mean_absolute_difference_in_changes_between_members_as_percent_of_their_mean_size": 16.0}}}, {"quantity": "the barrier on the lowest free path found, in meV per formula unit", "methods_and_checks": ["DFT, from structures that the learned potential PET-MAD proposed. Each semilocal functional has its own relaxations, and any other method is a single point on those of r²SCAN+rVV10. A film is a bulk cell, strained from its own composition's stress-free wurtzite phase. A barrier is its top over the starting state, so it leaves out the larger climb from any lower structure on the way. On a free path the rows of atoms needn't reverse in step, so its barrier depends on the cell's size. The main method is r²SCAN+rVV10. The other methods have only the saddle that is highest in the main one. Barriers have no measured values. The nearest checks against measurements follow, for r²SCAN+rVV10. The steepest slope of a uniform reversal's energy against its polarisation, in stress-free cells, against alloy films' coercive fields: 4.0 times as large on 9 values (mark 50%). This missed our marks. In clamped AlScN it's 6 times. Films switch by nuclei and moving walls. That slope's relative changes, against those of coercive fields: the changes are 39% off; 12 of 14 go the right way. This met our marks."], "members": [{"member": "n = 0 (Zn48O48)", "r²SCAN+rVV10": 57.9, "r²SCAN": 53.9, "PBEsol": 52.3, "LDA": 58.6, "HSE06": 53.5}, {"member": "n = 4 (Zn44Ca4O48)", "r²SCAN+rVV10": 47.4, "r²SCAN": 43.9, "PBEsol": 42.6, "LDA": 48.1, "HSE06": 43.1}, {"member": "n = 12 (Zn36Ca12O48)", "r²SCAN+rVV10": 34.6, "r²SCAN": 33.2, "PBEsol": 32.9, "LDA": 36.0, "HSE06": 34.8}], "agreement": {"margin": 2.0, "all methods": {"on_each_member's_sign": {"agree": 3, "disagree": 0}, "on_each_pair's_order": {"agree": 3, "disagree": 0}}, "r²SCAN against r²SCAN+rVV10": {"on_each_member's_sign": {"agree": 3, "disagree": 0}, "on_each_pair's_order": {"agree": 3, "disagree": 0}, "mean_difference": -2.97, "mean_absolute_difference_as_percent_of_the_mean_size": 6.4, "mean_absolute_difference_in_changes_between_members_as_percent_of_their_mean_size": 11.2}, "PBEsol against r²SCAN+rVV10": {"on_each_member's_sign": {"agree": 3, "disagree": 0}, "on_each_pair's_order": {"agree": 3, "disagree": 0}, "mean_difference": -4.03, "mean_absolute_difference_as_percent_of_the_mean_size": 8.6, "mean_absolute_difference_in_changes_between_members_as_percent_of_their_mean_size": 16.7}, "LDA against r²SCAN+rVV10": {"on_each_member's_sign": {"agree": 3, "disagree": 0}, "on_each_pair's_order": {"agree": 3, "disagree": 0}, "mean_difference": 0.933, "mean_absolute_difference_as_percent_of_the_mean_size": 2.0, "mean_absolute_difference_in_changes_between_members_as_percent_of_their_mean_size": 3.0}, "HSE06 against r²SCAN+rVV10": {"on_each_member's_sign": {"agree": 3, "disagree": 0}, "on_each_pair's_order": {"agree": 3, "disagree": 0}, "mean_difference": -2.83, "mean_absolute_difference_as_percent_of_the_mean_size": 6.4, "mean_absolute_difference_in_changes_between_members_as_percent_of_their_mean_size": 19.7}}}, {"quantity": "the polarisation that reverses by the layered hexagonal structure, in μC/cm²", "methods_and_checks": ["DFT, from structures that the learned potential PET-MAD proposed. Each semilocal functional has its own relaxations, and any other method is a single point on those of r²SCAN+rVV10. A film is a bulk cell, strained from its own composition's stress-free wurtzite phase. The nearest checks against measurements follow, for r²SCAN+rVV10. The polarisation, against the remanent one of AlScN, AlBN, AlYN, AlGdN, GaScN and ZnMgO films: 7% off on 15 values (mark 10%); the changes are 37% off; 6 of 6 go the right way. This met our marks."], "members": [{"member": "n = 0 (Zn48O48)", "r²SCAN+rVV10": 76.7, "r²SCAN": 76.2, "PBEsol": 77.3, "LDA": 79.4}, {"member": "n = 4 (Zn44Ca4O48)", "r²SCAN+rVV10": 71.1, "r²SCAN": 71.1, "PBEsol": 72.4, "LDA": 74.0}, {"member": "n = 12 (Zn36Ca12O48)", "r²SCAN+rVV10": 59.0, "r²SCAN": 59.8, "PBEsol": 61.5, "LDA": 62.0}], "agreement": {"margin": 0.3, "all methods": {"on_each_member's_sign": {"agree": 3, "disagree": 0}, "on_each_pair's_order": {"agree": 3, "disagree": 0}}, "r²SCAN against r²SCAN+rVV10": {"on_each_member's_sign": {"agree": 3, "disagree": 0}, "on_each_pair's_order": {"agree": 3, "disagree": 0}, "mean_difference": 0.1, "mean_absolute_difference_as_percent_of_the_mean_size": 0.6, "mean_absolute_difference_in_changes_between_members_as_percent_of_their_mean_size": 7.3}, "PBEsol against r²SCAN+rVV10": {"on_each_member's_sign": {"agree": 3, "disagree": 0}, "on_each_pair's_order": {"agree": 3, "disagree": 0}, "mean_difference": 1.47, "mean_absolute_difference_as_percent_of_the_mean_size": 2.1, "mean_absolute_difference_in_changes_between_members_as_percent_of_their_mean_size": 10.7}, "LDA against r²SCAN+rVV10": {"on_each_member's_sign": {"agree": 3, "disagree": 0}, "on_each_pair's_order": {"agree": 3, "disagree": 0}, "mean_difference": 2.87, "mean_absolute_difference_as_percent_of_the_mean_size": 4.2, "mean_absolute_difference_in_changes_between_members_as_percent_of_their_mean_size": 1.7}}}]}